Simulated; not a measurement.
{"formula": "Hg2Ge2As3P", "space_group": "C2", "property": "Seebeck coefficient against doping and temperature", "of": {"carriers": "electrons"}, "method": {"name": "Boltzmann equation at a constant relaxation time, on r²SCAN's bands with spin–orbit coupling and without rVV10", "program": "The DFT code and BoltzTraP2 26.3.1", "known_error": "In our tests on six undoped semimetals at 300 K, it had the wrong sign in four, and missed the measured coefficients by 9 to 177 μV/K. In later tests with the DFT code on ScAs and WSi₂, whose bands overlap by over 1 eV, it had the right signs, and missed their small coefficients by up to 7 μV/K. In our tests on 18 doped crystals with gaps under 1 eV in r²SCAN, it missed 76 measured coefficients by 24 μV/K in the median, and nine in ten by under 100."}, "notes": ["BoltzTraP2 interpolated the bands from 658 k-points that symmetry leaves distinct, and misses further points near the edges by about 2 meV.", "The undoped values hang on the gap, and the coefficient above all on the assumption that electrons and holes have the same relaxation time.", "Each mass is that of one parabolic band with as many electrons and the same conductivity or Seebeck coefficient. Those are of the electrons alone, and count the undoped crystal's own among them.", "The values without an axis are for grains of all orientations side by side. In so low a symmetry the axes are the conductivity's principal ones, which are found anew at each doping and temperature.", "While one sign of carrier conducts, the coefficient depends on how the relaxation time changes with energy, and not on its length. The second set of values has scattering in proportion to the density of states, which in doped crystals missed measurements by more, nearly always falling short, and sometimes had the wrong sign.", "Doping only moves the Fermi level in the static crystal's bands, which is crude at 10²¹ per cm³. Phonon drag and polarons are left out, and whether the crystal can be so doped or so heated isn't calculated."], "caution": "Some of these results are doubtful; see the notes after them.", "values": {"net_doping_per_cm3": [1e+18, 1e+19, 1e+20, 1e+21], "seebeck_coefficient_microvolt_per_K": {"300 K": [-93, -44, -55, null], "600 K": [-49, -83, -102, null], "900 K": [-49, -94, -143, null]}, "seebeck_coefficient_with_scattering_by_density_of_states_microvolt_per_K": {"300 K": [-124, -14, 31, null], "600 K": [-93, -37, 52, null], "900 K": [-69, -46, 42, null]}, "seebeck_coefficient_by_axis_microvolt_per_K": {"best conducting": {"300 K": [-98, -36, -55, null], "600 K": [-54, -72, -99, null], "900 K": [-47, -84, -136, null]}, "second": {"300 K": [-88, -50, -58, null], "600 K": [-47, -90, -107, null], "900 K": [-50, -99, -150, null]}, "third": {"300 K": [-86, -52, -51, null], "600 K": [-43, -93, -100, null], "900 K": [-50, -103, -144, null]}}, "conductivity_over_relaxation_time_1e18_per_ohm_m_s": {"300 K": [0.67, 3.2, 16, null], "600 K": [1.7, 3.1, 15, null], "900 K": [3.2, 3.9, 15, null]}, "conductivity_over_relaxation_time_by_axis_1e18_per_ohm_m_s": {"best conducting": {"300 K": [1.1, 4.2, 18, null], "600 K": [2.4, 4.1, 17, null], "900 K": [4.1, 4.8, 17, null]}, "second": {"300 K": [0.47, 2.7, 15, null], "600 K": [1.4, 2.7, 15, null], "900 K": [2.8, 3.5, 14, null]}, "third": {"300 K": [0.44, 2.6, 14, null], "600 K": [1.4, 2.6, 14, null], "900 K": [2.8, 3.4, 14, null]}}, "undoped_seebeck_coefficient_microvolt_per_K": {"300 K": -46, "600 K": -36, "900 K": -42}, "undoped_seebeck_coefficient_with_scattering_by_density_of_states_microvolt_per_K": {"300 K": -143, "600 K": -99, "900 K": -72}, "undoped_seebeck_coefficient_by_axis_microvolt_per_K": {"best conducting": {"300 K": -71, "600 K": -44, "900 K": -42}, "second": {"300 K": -22, "600 K": -32, "900 K": -43}, "third": {"300 K": -11, "600 K": -26, "900 K": -42}}, "undoped_conductivity_over_relaxation_time_1e18_per_ohm_m_s": {"300 K": 0.53, "600 K": 1.7, "900 K": 3.2}, "undoped_conductivity_over_relaxation_time_by_axis_1e18_per_ohm_m_s": {"best conducting": {"300 K": 0.83, "600 K": 2.3, "900 K": 4.0}, "second": {"300 K": 0.38, "600 K": 1.4, "900 K": 2.8}, "third": {"300 K": 0.36, "600 K": 1.3, "900 K": 2.7}}, "undoped_carriers_of_each_sign_per_cm3": {"300 K": 9.6e+17, "600 K": 3.9e+18, "900 K": 9.5e+18}, "fermi_level_above_the_conduction_band_bottom_eV": {"300 K": [0.03, 0.18, 0.5, null], "600 K": [0.07, 0.17, 0.47, null], "900 K": [0.12, 0.17, 0.42, null]}, "conductivity_mass_in_electron_masses": {"300 K": [0.071, 0.089, 0.18, null], "600 K": [0.084, 0.097, 0.18, null], "900 K": [0.11, 0.12, 0.19, null]}, "seebeck_mass_in_electron_masses": {"300 K": [0.085, 0.069, 0.4, null], "600 K": [0.077, 0.08, 0.39, null], "900 K": [0.11, 0.12, 0.41, null]}, "highest_power_factor_over_relaxation_time_1e10_W_per_m_K2_s": {"300 K": 4.8, "600 K": 20, "900 K": 45}, "doping_at_that_power_factor_per_cm3": {"300 K": 1e+20, "600 K": 1e+20, "900 K": 2e+20}, "seebeck_coefficient_at_that_power_factor_microvolt_per_K": {"300 K": -55, "600 K": -102, "900 K": -137}, "with_a_coefficient_of_at_least_100_microvolt_per_K": {"highest_power_factor_over_relaxation_time_1e10_W_per_m_K2_s": {"300 K": 0.99}, "doping_at_that_power_factor_per_cm3": {"300 K": 2e+18}, "seebeck_coefficient_at_that_power_factor_microvolt_per_K": {"300 K": -101}}, "gap_of_these_bands_eV": 0.03}, "structure": {"cell": {"a": 12.597, "b": 5.904, "c": 5.866, "beta": 117.13}, "sites": [["Hg", "4c", 0.1197, 0, 0.8523], ["Ge", "4c", 0.1238, 0.5125, 0.3762], ["As", "2a", 0, 0.2838, 0], ["As", "4c", 0.2516, 0.2648, 0.7274], ["P", "2b", 0, 0.7226, 0.5]], "relaxed_in": "r²SCAN+rVV10", "starting_structure": "a calculated one from the Open Quantum Materials Database"}, "ground_state": {"method": "r²SCAN+rVV10", "program": "dft", "energy_above_hull_meV_per_atom": 44, "magnetic_order": "none"}, "notes_on_the_results": {"notes": ["The undoped crystal's own electrons and holes change the coefficient by 10 μV/K or more up to 10¹⁸ per cm³ at 300 K, up to 10¹⁹ at 600 K and up to 10¹⁹ at 900 K, and the second set's often at heavier doping and lower temperature too. Those values hang on the gap, and on giving electrons and holes the same relaxation time. r²SCAN usually makes a gap too narrow. HSE06 gives these bands a gap of 0.04 eV.", "The bands have a gap of 0.03 eV, against a gap or overlap of under 0.05 eV without spin–orbit coupling. A narrow gap or an overlap can change much with the method, and these results with it.", "Within 0.3 eV of their bottom, the conduction bands have minima at Γ (one valley).", "If the real crystal has a gap, even HSE06 may leave it too narrow or closed, since the structure was relaxed without one, which can move the bonds that set it.", "A null Seebeck coefficient at one doping is where the Fermi level would lie over 0.5 eV beyond the gap, which wasn't calculated.", "The highest power factor is sought among the dopings of 10¹⁷ to 10²¹ per cm³ that give the coefficient the carriers' own sign, and leave the Fermi level within 0.5 eV of the gap. At 300, 600 and 900 K it is still rising at one of those limits. At 300 K its coefficient is under 100 μV/K in size, so the carriers' own conduction of heat would leave a poor thermoelectric.", "The remaining notes are on the crystal's structure and ground state.", "The ground state's bands, in r²SCAN+rVV10, touch or overlap only slightly, and that functional can close a real gap."]}, "run_times": {"this_property": ["r²SCAN single point, 2 runs (8 atoms): 6 s (48 k-points) and 15 s (200 k-points) on 4 vCPUs (AMD EPYC).", "r²SCAN single point with band energies, 2 runs (8 atoms, 135 k-points): 12 s (bands at 173 k-points) and 45 s (bands at 1,058 k-points) on 16 vCPUs (AMD EPYC).", "r²SCAN single point with band energies, 3 runs (8 atoms, 135 k-points): from 17 s (bands at 16 k-points) to 21 s (bands at 26 k-points) on 4 vCPUs (AMD EPYC), summing to 57 s.", "r²SCAN+SOC single point with band energies, 4 runs (8 atoms, 96 k-points): from 27 s (bands at 58 k-points) to 71 s (bands at 266 k-points) on 16 vCPUs (AMD EPYC), summing to 3.5 min.", "BoltzTraP2, band interpolation and Boltzmann transport (8 atoms, 10 bands, 658 irreducible k-points): 29 s on 4 vCPUs (AMD EPYC).", "BoltzTraP2, band interpolation and search for valleys (8 atoms, 10 bands, 658 irreducible k-points): 23 s on 4 vCPUs (AMD EPYC).", "Together these used 79 vCPU-minutes."]}}